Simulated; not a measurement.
{"material": "amorphous SiO₂/largely crystalline HfO₂ with an oxide layer of 50% Ca and 50% Zr", "family": "dipole layers between amorphous silica and largely crystalline hafnia", "design": {"dopant": "Zr", "codopant": "Ca", "share": 50}, "added_cations_1e14_per_cm2": {"Ca": 3.63, "Zr": 3.63}, "method": "Learned potentials made this structure. NEP89 quenched the two films, and PET-MAD relaxed them, and then, with every mass set to 25 u, melted the middle of the stack at 5000 K, held it at 3200 K for 4.5 ps, cooled it to 1400 K in 9 ps and then to 100 K, and relaxed it. r²SCAN at 500 eV (PAW, Γ point, dipole correction) then relaxed it for up to 12 steps, towards 0.12 eV/Å. Atoms tagged 0 stayed where the potentials put them, and those tagged 2 moved as one body. The undoped stacks' and crystalline oxides' values were calculated beforehand in the DFT code, with the same PAW files. A threshold shift is the vacuum step of a blank, which is the same stack with a layer of HfO₂, less this stack's.", "check_against_measurements": "This method missed its check: for six elements, differences between mean shifts were 0.32 V off, where 0.25 was allowed and predicting no change gives 0.44. That supports a large change's direction, and not its size. The other quantities are unchecked. No measured shift was compared for Ca. No measured shift was compared for Zr.", "limits": "There is no silicon channel, gate metal or fixed charge, and the layer was put at the interface by hand. The potentials have no explicit long-range electrostatics. PET-MAD's energies favour large dipoles more than r²SCAN's do, so it probably exaggerates differences between layers. The slab's free faces can set its gap. The melt's height is fixed by an assumed volume for each oxide, which the added thickness mostly repeats.", "note": "This is one small glass. Its step scatters from glass to glass by 0.6 to 1.2 V, depending on the layer, so only the mean of many is a prediction. A state's shares are as the DFT code divides it among the atoms, and another division would give other shares.", "zero_of_the_shifts": "The blank only adds HfO₂ to HfO₂, which should shift nothing, yet its vacuum step lies 0.26 ± 0.05 V from that of the stack with no layer, for an unknown cause. So the zero of these shifts is unsure by about that much, and those from the blank were mostly more negative than the measured ones.", "threshold_shift_of_all_cells_V": {"mean": -0.482, "standard_error": 0.075, "cells": 127, "mean_from_the_stack_with_no_layer": -0.213}, "r2SCAN": {"vacuum_step_hafnia_less_silica_eV": -0.639, "slab_gap_eV": 4.263, "highest_filled_state_shares": {"O": 0.95, "Si": 0.04, "Hf": 0.0, "Zr": 0.0, "Ca": 0.01}, "lowest_empty_state_shares": {"O": 0.45, "Si": 0.01, "Hf": 0.46, "Zr": 0.06, "Ca": 0.01}, "threshold_shift_V": -0.59, "largest_force_left_eV_per_angstrom": 0.1, "dopants": {"Ca": {"effective_coordination_number": 4.9, "oxygen_bond_angstrom": 2.384, "share_of_its_oxygens_on_Si": 0.38, "share_of_its_oxygens_on_Hf": 0.67}, "Zr": {"effective_coordination_number": 5.2, "oxygen_bond_angstrom": 2.065, "share_of_its_oxygens_on_Si": 0.57, "share_of_its_oxygens_on_Hf": 0.57}}, "Si_O_Si_bridges": 39, "oxygens_on_one_Si": 17, "O_O_bonds": 0}, "structure_from_the_learned_potentials": {"cell_angstrom": [10.5, 10.5, 29.0], "elements": "O Si O O Si Si O O O O O Si O Si O Si O O Si O O O O Si Si O Si O Si O Si O O O Si Si O O Si O O O Si O Si O Si Si Si O O O Si Si O O O Si O O O O O O O Si O O O O O O O O O Hf Hf O O O O O O O O Hf O O O O O O O Hf O O O O O O Hf Hf O O O O Hf O Hf Hf O O O Hf Hf O O O O Hf O O O Hf O Hf O O O Hf Hf Hf O Hf O Hf O Hf Hf Hf Hf O O Hf O O Zr Zr O Ca Zr Ca O Ca O O O O O Ca O O O Zr", "tags": "10000011001001100010110110111100101010111001000100110000111000100000101021221112222212211222121221111221111112211112122111212222222222111122111111111111111111111111", "positions_angstrom": [[8.368, 9.346, 9.754], [5.124, 1.172, 6.336], [5.323, 3.706, 8.674], [8.865, 1.651, 6.039], [7.66, 2.62, 6.558], [10.136, 1.412, 7.009], [3.663, 9.312, 12.692], [3.754, 0.426, 10.521], [8.237, 4.099, 6.305], [4.528, 6.225, 8.68], [9.875, 5.459, 12.192], [8.641, 9.618, 8.166], [7.549, 8.554, 5.314], [5.32, 9.328, 15.96], [5.056, 0.983, 12.696], [0.167, 6.698, 8.7], [8.772, 8.165, 7.464], [3.753, 8.69, 9.141], [2.795, 9.959, 9.562], [9.89, 0.076, 7.887], [1.547, 7.456, 14.724], [5.923, 9.674, 14.444], [0.75, 8.021, 7.904], [9.671, 6.952, 11.646], [3.609, 0.32, 12.127], [2.434, 0.303, 8.2], [7.323, 8.602, 10.764], [8.102, 7.384, 11.537], [3.446, 4.827, 11.66], [3.225, 4.444, 10.077], [5.025, 7.752, 8.724], [9.002, 6.321, 5.495], [6.318, 2.033, 10.412], [10.246, 2.674, 8.037], [10.433, 7.6, 14.434], [6.013, 2.256, 8.871], [2.348, 1.129, 12.733], [3.163, 4.462, 7.276], [9.393, 2.548, 9.428], [9.206, 3.903, 10.25], [6.835, 9.589, 11.96], [3.552, 1.296, 5.956], [1.809, 5.321, 6.974], [6.544, 8.378, 16.482], [9.44, 5.14, 6.524], [1.423, 5.681, 8.527], [2.34, 0.419, 6.59], [9.425, 3.937, 11.91], [8.935, 7.883, 5.855], [7.305, 10.165, 7.441], [1.514, 9.662, 10.443], [0.012, 2.881, 12.411], [4.047, 4.688, 8.668], [1.264, 8.144, 6.354], [5.156, 1.198, 7.974], [0.493, 4.634, 6.254], [6.146, 7.964, 9.88], [6.383, 0.062, 13.192], [9.418, 1.276, 10.287], [9.471, 5.82, 8.001], [0.996, 1.225, 6.184], [10.416, 8.448, 5.451], [8.003, 3.72, 12.657], [2.024, 6.709, 6.108], [6.22, 2.295, 5.846], [6.49, 9.203, 6.393], [7.465, 2.416, 8.162], [5.609, 8.139, 7.248], [10.337, 7.11, 10.201], [2.268, 9.375, 6.067], [2.699, 3.951, 12.832], [5.518, 10.246, 5.658], [4.423, 4.976, 23.636], [9.5, 6.407, 15.004], [6.907, 10.224, 21.868], [8.382, 3.225, 23.255], [9.988, 6.935, 19.446], [5.541, 1.567, 19.939], [2.955, 5.607, 16.475], [1.657, 3.222, 21.87], [4.425, 8.474, 23.633], [6.904, 3.226, 21.873], [9.63, 3.233, 21.668], [4.425, 1.475, 23.633], [3.938, 8.467, 15.712], [5.792, 4.976, 22.163], [4.382, 10.227, 21.676], [8.51, 4.047, 18.306], [2.466, 3.112, 15.551], [1.657, 6.722, 21.872], [1.983, 1.47, 23.683], [9.677, 1.477, 23.622], [5.188, 0.109, 16.937], [0.544, 4.972, 22.155], [7.436, 4.817, 16.065], [7.237, 8.476, 23.684], [1.982, 4.969, 23.685], [7.378, 10.068, 18.498], [5.629, 8.177, 19.985], [5.719, 4.886, 20.005], [2.276, 7.479, 16.871], [0.547, 8.471, 22.152], [4.379, 6.727, 21.677], [3.215, 4.876, 19.112], [0.544, 8.563, 19.994], [5.935, 3.267, 14.285], [4.278, 6.617, 19.552], [1.723, 9.486, 16.854], [0.148, 10.322, 16.128], [0.547, 1.471, 22.152], [7.238, 1.474, 23.683], [2.91, 2.29, 18.553], [9.765, 8.908, 15.118], [9.111, 10.398, 19.63], [4.36, 3.159, 19.604], [1.983, 8.473, 23.683], [5.564, 6.51, 17.98], [6.906, 6.724, 21.873], [1.66, 10.222, 21.866], [7.82, 2.91, 14.932], [8.538, 8.356, 19.771], [0.431, 6.629, 17.551], [9.676, 4.977, 23.629], [6.714, 4.86, 18.063], [9.677, 8.473, 23.624], [8.383, 6.723, 23.256], [4.377, 3.23, 21.678], [9.63, 6.726, 21.667], [7.235, 4.974, 23.686], [3.128, 3.221, 23.262], [8.384, 10.223, 23.253], [5.794, 1.474, 22.161], [9.633, 10.225, 21.667], [3.13, 10.221, 23.259], [0.063, 5.027, 20.06], [6.961, 8.098, 18.501], [0.36, 1.407, 20.049], [2.312, 3.882, 17.433], [3.129, 6.721, 23.262], [5.795, 8.475, 22.161], [9.833, 3.118, 19.525], [0.425, 1.091, 14.677], [7.635, 1.787, 16.473], [9.542, 5.059, 16.661], [0.39, 3.743, 17.714], [5.516, 3.268, 17.856], [6.484, 1.281, 18.045], [1.441, 2.607, 13.878], [8.277, 1.741, 19.489], [0.215, 0.232, 11.76], [3.474, 7.599, 13.634], [1.964, 10.244, 19.097], [7.453, 1.239, 13.463], [4.162, 4.509, 14.71], [10.085, 0.122, 17.954], [5.024, 4.427, 11.9], [9.697, 3.674, 15.222], [5.022, 6.556, 14.111], [3.114, 6.362, 12.07], [7.105, 6.852, 14.882], [3.006, 7.848, 18.678], [8.287, 6.501, 18.102], [10.321, 7.909, 12.796], [6.167, 2.9, 12.28]]}, "structure_after_r2SCAN": {"cell_angstrom": [10.5, 10.5, 29.0], "elements": "O Si O O Si Si O O O O O Si O Si O Si O O Si O O O O Si Si O Si O Si O Si O O O Si Si O O Si O O O Si O Si O Si Si Si O O O Si Si O O O Si O O O O O O O Si O O O O O O O O O Hf Hf O O O O O O O O Hf O O O O O O O Hf O O O O O O Hf Hf O O O O Hf O Hf Hf O O O Hf Hf O O O O Hf O O O Hf O Hf O O O Hf Hf Hf O Hf O Hf O Hf Hf Hf Hf O O Hf O O Zr Zr O Ca Zr Ca O Ca O O O O O Ca O O O Zr", "tags": "10000011001001100010110110111100101010111001000100110000111000100000101021221112222212211222121221111221111112211112122111212222222222111122111111111111111111111111", "positions_angstrom": [[8.399, 9.287, 9.734], [5.124, 1.172, 6.336], [5.323, 3.706, 8.674], [8.865, 1.651, 6.039], [7.66, 2.62, 6.558], [10.136, 1.412, 7.009], [3.703, 9.387, 12.655], [3.843, 0.433, 10.455], [8.237, 4.099, 6.305], [4.528, 6.225, 8.68], [9.961, 5.426, 12.039], [8.641, 9.618, 8.166], [7.549, 8.554, 5.314], [5.634, 9.092, 15.78], [5.148, 0.997, 12.634], [0.167, 6.698, 8.7], [8.772, 8.165, 7.464], [3.753, 8.69, 9.141], [2.822, 9.978, 9.564], [9.89, 0.076, 7.887], [1.846, 7.29, 14.518], [6.081, 9.664, 14.307], [0.75, 8.021, 7.904], [9.737, 6.948, 11.613], [3.666, 0.39, 12.064], [2.434, 0.303, 8.2], [7.358, 8.534, 10.718], [8.155, 7.368, 11.569], [3.372, 4.811, 11.598], [3.195, 4.384, 10.03], [5.025, 7.752, 8.724], [9.002, 6.321, 5.495], [6.364, 1.997, 10.382], [10.246, 2.674, 8.037], [10.718, 7.437, 14.331], [6.013, 2.256, 8.871], [2.472, 1.312, 12.583], [3.163, 4.462, 7.276], [9.228, 2.534, 9.328], [9.089, 3.915, 10.124], [6.801, 9.554, 11.823], [3.552, 1.296, 5.956], [1.809, 5.321, 6.974], [6.899, 8.114, 16.121], [9.44, 5.14, 6.524], [1.423, 5.681, 8.527], [2.34, 0.419, 6.59], [9.464, 3.926, 11.741], [8.935, 7.883, 5.855], [7.305, 10.165, 7.441], [1.549, 9.73, 10.461], [0.036, 2.826, 12.148], [4.047, 4.688, 8.668], [1.264, 8.144, 6.354], [5.156, 1.198, 7.974], [0.493, 4.634, 6.254], [6.184, 7.873, 9.853], [6.465, 0.047, 13.048], [9.248, 1.272, 10.2], [9.471, 5.82, 8.001], [0.996, 1.225, 6.184], [10.416, 8.448, 5.451], [8.078, 3.762, 12.573], [2.024, 6.709, 6.108], [6.22, 2.295, 5.846], [6.49, 9.203, 6.393], [7.465, 2.416, 8.162], [5.609, 8.139, 7.248], [10.341, 7.181, 10.164], [2.268, 9.375, 6.067], [2.484, 4.136, 12.776], [5.518, 10.246, 5.658], [4.85, 4.704, 23.298], [9.828, 6.184, 14.809], [7.334, 9.953, 21.53], [8.809, 2.953, 22.917], [10.381, 6.671, 19.164], [5.926, 1.295, 19.629], [3.322, 5.419, 16.251], [2.084, 2.95, 21.532], [4.852, 8.202, 23.295], [7.331, 2.954, 21.535], [10.057, 2.962, 21.33], [4.852, 1.203, 23.295], [4.257, 8.234, 15.529], [6.219, 4.704, 21.825], [4.81, 9.955, 21.338], [8.867, 3.778, 18.058], [2.669, 2.939, 15.339], [2.084, 6.45, 21.534], [2.41, 1.198, 23.345], [10.104, 1.205, 23.284], [5.53, -0.235, 16.886], [0.971, 4.7, 21.817], [7.839, 4.583, 15.789], [7.664, 8.204, 23.346], [2.409, 4.698, 23.347], [7.913, 9.779, 18.07], [6.078, 7.922, 19.644], [6.136, 4.626, 19.679], [2.638, 7.288, 16.636], [0.974, 8.199, 21.814], [4.806, 6.455, 21.339], [3.629, 4.641, 18.848], [0.932, 8.334, 19.628], [6.153, 3.167, 14.225], [4.709, 6.379, 19.229], [2.122, 9.305, 16.617], [0.588, 10.199, 15.84], [0.974, 1.199, 21.814], [7.665, 1.202, 23.345], [3.275, 2.077, 18.256], [10.108, 8.674, 15.169], [9.586, 10.101, 19.284], [4.764, 2.908, 19.279], [2.41, 8.201, 23.345], [5.975, 6.255, 17.648], [7.333, 6.453, 21.535], [2.087, 9.951, 21.529], [8.102, 2.748, 14.703], [8.939, 8.088, 19.458], [0.819, 6.336, 17.275], [10.103, 4.705, 23.291], [7.085, 4.582, 17.767], [10.104, 8.202, 23.286], [8.81, 6.451, 22.918], [4.804, 2.958, 21.34], [10.057, 6.454, 21.33], [7.662, 4.703, 23.348], [3.555, 2.949, 22.924], [8.811, 9.952, 22.915], [6.222, 1.202, 21.823], [10.06, 9.954, 21.33], [3.557, 9.949, 22.921], [0.489, 4.746, 19.727], [7.391, 7.842, 18.147], [0.798, 1.137, 19.728], [2.645, 3.696, 17.209], [3.556, 6.449, 22.924], [6.222, 8.204, 21.823], [10.222, 2.824, 19.209], [0.503, 0.88, 14.248], [7.988, 1.567, 16.191], [9.911, 4.854, 16.441], [0.725, 3.464, 17.411], [5.92, 2.984, 17.56], [6.935, 0.991, 17.821], [1.374, 2.669, 13.806], [8.674, 1.419, 19.23], [0.244, 0.431, 11.698], [3.725, 7.566, 13.414], [2.494, 10.03, 18.828], [7.595, 1.188, 13.225], [4.307, 4.394, 14.443], [10.488, 0.08, 17.599], [4.881, 4.237, 11.966], [10.092, 3.462, 14.909], [5.266, 6.46, 13.799], [3.253, 6.403, 11.846], [7.37, 6.54, 14.533], [3.408, 7.62, 18.426], [8.705, 6.223, 17.798], [10.449, 7.843, 12.752], [6.248, 2.875, 12.225]]}, "run_times": ["melt and quench of 2 cells with the learned potential PET-MAD, 64 runs (164 atoms): 1,963 to 5,732 s each on 4 vCPUs (AMD EPYC, Intel Xeon).", "r²SCAN relaxation, 127 runs (164 atoms): 104 to 916 s each on 16 vCPUs (AMD EPYC, Intel Xeon).", "HSE06 single point, 4 runs (164 atoms): 477 to 692 s each on 16 vCPUs (AMD EPYC, Intel Xeon)."]}